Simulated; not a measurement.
{"formula": "Ti3Ni7As4", "space_group": "C2/m", "property": "electric field gradients and quadrupole couplings", "method": {"name": "r²SCAN", "program": "our DFT code", "known_error": "In our tests on 74 crystals, 83 quadrupole couplings of various elements lay typically 10% from the measured ones, and within 25% four times in five, though small ones can be far off."}, "notes": ["The gradients are for atoms at rest. Vzz is the tensor's principal value of largest size. A coupling is the size of eQVzz/h, for the isotope's tabulated quadrupole moment Q (Stone, IAEA, INDC(NDS)-0833, 2021). A site's number counts its element's sites in the structure's order.", "The gradient at Ni1, Ni2, Ni3 and Ni4 is less sure than the known error says. In our repeats of gradients over 0.3 × 10²¹ V/m² that passed our other checks, our DFT code's and VASP's sizes differed by over a quarter at 17 of 48 sites of Ni and 12 of 44 of Ir, against 4% of all others."], "caution": "Some of these results are doubtful; see the notes after them.", "structure": {"cell": {"a": 13.829, "b": 3.698, "c": 8.619, "beta": 124.81}, "sites": [["Ti", "2a", 0, 0, 0], ["Ti", "4i", 0.3226, 0, 0.3295], ["Ni", "2c", 0, 0, 0.5], ["Ni", "4i", 0.1672, 0, 0.4363], ["Ni", "4i", 0.3119, 0, 0.9838], ["Ni", "4i", 0.4839, 0, 0.6862], ["As", "4i", 0.1073, 0, 0.8232], ["As", "4i", 0.3416, 0, 0.7492]], "relaxed_in": "r²SCAN", "starting_structure": "a guess, made by putting other elements into another crystal's structure, and relaxing or resizing it with learned potentials"}, "values": {"sites": {"Ti1": {"Vzz_1e21_V_per_m2": -1.31, "asymmetry": 0.55, "isotope": "49Ti", "quadrupole_coupling_size_MHz": 7.79, "highest_NQR_line_MHz": 1.62}, "Ti2": {"Vzz_1e21_V_per_m2": 0.47, "asymmetry": 0.58, "isotope": "49Ti", "quadrupole_coupling_size_MHz": 2.79, "highest_NQR_line_MHz": 0.577}, "Ni1": {"Vzz_1e21_V_per_m2": 3.97, "asymmetry": 0.31, "isotope": "61Ni", "quadrupole_coupling_size_MHz": 15.6, "highest_NQR_line_MHz": 7.91}, "Ni2": {"Vzz_1e21_V_per_m2": 1.46, "asymmetry": 0.33, "isotope": "61Ni", "quadrupole_coupling_size_MHz": 5.71, "highest_NQR_line_MHz": 2.9}, "Ni3": {"Vzz_1e21_V_per_m2": 1.09, "asymmetry": 0.06, "isotope": "61Ni", "quadrupole_coupling_size_MHz": 4.25, "highest_NQR_line_MHz": 2.13}, "Ni4": {"Vzz_1e21_V_per_m2": 2.51, "asymmetry": 0.8, "isotope": "61Ni", "quadrupole_coupling_size_MHz": 9.82, "highest_NQR_line_MHz": 5.41}, "As1": {"Vzz_1e21_V_per_m2": 4.86, "asymmetry": 0.03, "Vzz_axis": "at 50° to its shortest bond (to Ni)", "isotope": "75As", "quadrupole_coupling_size_MHz": 36.5, "highest_NQR_line_MHz": 18.3}, "As2": {"Vzz_1e21_V_per_m2": 3.05, "asymmetry": 0.42, "Vzz_axis": "at 37° to its shortest bond (to Ni)", "isotope": "75As", "quadrupole_coupling_size_MHz": 22.9, "highest_NQR_line_MHz": 11.8}}}, "ground_state": {"method": "r²SCAN", "program": "our DFT code", "energy_above_hull_meV_per_atom": 12, "magnetic_order": "none"}, "notes_on_the_results": {"notes": ["By Löwdin's projections, As1's p orbital along the axis of Vzz holds 1.29 electrons, and the two across it 1.35 each on average; As2's p orbital along the axis of Vzz holds 1.32 electrons, and the two across it 1.35 each on average. These counts move charge from anions to cations, so they compare only between sites with like neighbours, and to about 0.03 electron. In our tests an imbalance of under 0.2 electron followed the gradient poorly.", "At Ti1, Ti2, Ni1, Ni2, Ni3 and Ni4, a coarser mesh of k-points may change the gradient by up to a quarter, or by 0.04 × 10²¹ V/m² where it is small.", "Where the asymmetry is near 1, Vzz's sign and axis say little."]}, "run_times": {"this_property": ["Our DFT code, r²SCAN single point with electric field gradients, 2 runs (14 atoms): 62 s (1,080 k-points) and 71 s (540 k-points) on 16 vCPUs (Intel Xeon).", "Our DFT code, r²SCAN single point (14 atoms, 540 k-points): 89 s on 16 vCPUs (Intel Xeon).", "Together these used 59 vCPU-minutes."]}}